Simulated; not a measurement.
{"material": "amorphous SiO₂/largely crystalline HfO₂ with an oxide layer of 75% Be and 25% Mg", "family": "dipole layers between amorphous silica and largely crystalline hafnia", "design": {"dopant": "Be", "codopant": "Mg", "share": 25}, "added_cations_1e14_per_cm2": {"Be": 5.44, "Mg": 1.81}, "method": "Learned potentials made this structure. NEP89 quenched the two films, and PET-MAD relaxed them, and then, with every mass set to 25 u, melted the middle of the stack at 5000 K, held it at 3200 K for 4.5 ps, cooled it to 1400 K in 9 ps and then to 100 K, and relaxed it. r²SCAN at 500 eV (PAW, Γ point, dipole correction) then relaxed it for up to 12 steps, towards 0.12 eV/Å. Atoms tagged 0 stayed where the potentials put them, and those tagged 2 moved as one body. The undoped stacks' and crystalline oxides' values were calculated beforehand in the DFT code, with the same PAW files. A threshold shift is the vacuum step of a blank, which is the same stack with a layer of HfO₂, less this stack's.", "check_against_measurements": "This method missed its check: for six elements, differences between mean shifts were 0.32 V off, where 0.25 was allowed and predicting no change gives 0.44. That supports a large change's direction, and not its size. The other quantities are unchecked. No measured shift was compared for Be.", "limits": "There is no silicon channel, gate metal or fixed charge, and the layer was put at the interface by hand. The potentials have no explicit long-range electrostatics. PET-MAD's energies favour large dipoles more than r²SCAN's do, so it probably exaggerates differences between layers. The slab's free faces can set its gap. The melt's height is fixed by an assumed volume for each oxide, which the added thickness mostly repeats.", "note": "This is one small glass. Its step scatters from glass to glass by 0.6 to 1.2 V, depending on the layer, so only the mean of many is a prediction. A state's shares are as the DFT code divides it among the atoms, and another division would give other shares.", "zero_of_the_shifts": "The blank only adds HfO₂ to HfO₂, which should shift nothing, yet its vacuum step lies 0.26 ± 0.05 V from that of the stack with no layer, for an unknown cause. So the zero of these shifts is unsure by about that much, and those from the blank were mostly more negative than the measured ones.", "threshold_shift_of_all_cells_V": {"mean": 0.016, "standard_error": 0.08, "cells": 127, "mean_from_the_stack_with_no_layer": 0.277}, "r2SCAN": {"vacuum_step_hafnia_less_silica_eV": -0.995, "slab_gap_eV": 4.04, "highest_filled_state_shares": {"O": 0.92, "Si": 0.0, "Hf": 0.02, "Be": 0.05, "Mg": 0.01}, "lowest_empty_state_shares": {"O": 0.45, "Si": 0.01, "Hf": 0.52, "Be": 0.01, "Mg": 0.01}, "threshold_shift_V": 0.027, "largest_force_left_eV_per_angstrom": 0.055, "dopants": {"Be": {"effective_coordination_number": 3.29, "oxygen_bond_angstrom": 1.585, "share_of_its_oxygens_on_Si": 0.47, "share_of_its_oxygens_on_Hf": 0.53}, "Mg": {"effective_coordination_number": 4.58, "oxygen_bond_angstrom": 2.068, "share_of_its_oxygens_on_Si": 0.3, "share_of_its_oxygens_on_Hf": 0.6}}, "Si_O_Si_bridges": 42, "oxygens_on_one_Si": 12, "O_O_bonds": 0}, "structure_from_the_learned_potentials": {"cell_angstrom": [10.5, 10.5, 28.0], "elements": "O O O Si O O Si O O Si Si Si O O Si Si O Si O Si O Si Si Si O O Si O Si O O O Si Si O O Si O O Si O O Si O O O O O O O O O O Si O Si Si O O Si O O O O O O O O Si O O O O Hf Hf O O O O O O O O Hf Hf O O Hf O O O Hf O O O O Hf Hf O O O O Hf O Hf O O O Hf O Hf Hf O O O O O Hf Hf Hf O O O Hf Hf O O Hf O Hf O O O Hf O Hf O O O O Hf O Hf O Be O Be Be Be O Be O O Be O O O Mg Mg O", "tags": "0110111100111100010000100000110111010111101111010000110011100111100010102121122122212112121111111122221112222122121112211221221112222211211222111111111111111111", "positions_angstrom": [[9.99, 1.163, 5.533], [6.739, 1.473, 11.056], [4.016, 6.989, 13.534], [6.334, 0.602, 7.323], [10.11, 8.201, 9.49], [7.132, 5.744, 12.711], [7.714, 4.686, 13.749], [0.431, 9.07, 11.594], [8.33, 4.993, 8.026], [7.31, 4.896, 9.29], [10.449, 1.802, 9.432], [3.558, 7.788, 9.454], [8.366, 9.803, 10.791], [8.585, 2.114, 15.317], [10.016, 8.405, 7.914], [2.273, 7.023, 7.143], [2.165, 5.665, 6.245], [7.294, 6.872, 11.597], [5.89, 4.426, 8.609], [10.462, 2.546, 6.322], [2.137, 4.033, 8.314], [7.879, 7.685, 6.1], [3.911, 3.832, 12.069], [8.198, 4.75, 6.409], [9.816, 9.944, 7.413], [5.176, 10.099, 6.771], [4.969, 8.501, 6.993], [7.59, 0.715, 6.305], [6.895, 3.037, 11.519], [7.118, 6.304, 10.083], [8.616, 7.689, 7.537], [5.449, 3.798, 11.617], [10.497, 4.553, 14.893], [9.487, 8.653, 10.898], [2.608, 6.528, 8.668], [7.751, 3.83, 10.399], [9.007, 10.452, 6.088], [9.836, 0.521, 13.616], [3.103, 2.014, 9.93], [7.702, 0.586, 10.061], [2.316, 0.105, 11.765], [3.49, 7.952, 6.549], [4.637, 8.057, 12.46], [8.807, 7.468, 11.727], [8.902, 1.606, 9.77], [3.655, 4.273, 13.678], [8.546, 9.016, 5.336], [9.169, 5.217, 14.244], [6.987, 0.029, 8.688], [0.841, 7.789, 7.192], [8.214, 6.169, 5.566], [1.482, 3.083, 5.962], [3.905, 7.61, 11.023], [10.0, 1.818, 14.574], [6.249, 7.796, 6.255], [5.566, 3.624, 7.21], [2.253, 3.377, 9.794], [6.199, 7.962, 11.999], [0.66, 0.371, 9.684], [2.477, 4.132, 6.73], [10.492, 2.224, 7.905], [7.675, 3.253, 12.929], [4.534, 9.52, 13.145], [2.46, 9.025, 9.536], [2.911, 4.412, 10.935], [5.664, 2.043, 7.523], [4.088, 3.887, 6.582], [4.992, 8.235, 8.582], [1.54, 9.868, 10.569], [6.736, 4.058, 6.162], [0.712, 2.984, 10.248], [9.41, 3.754, 5.979], [3.668, 0.245, 20.65], [8.772, 0.418, 18.578], [2.256, 5.502, 21.135], [4.916, 6.42, 16.194], [2.658, 8.841, 19.029], [8.877, 2.003, 22.614], [8.879, 8.999, 22.616], [5.034, 5.297, 18.48], [1.141, 0.252, 20.85], [6.392, 3.754, 20.85], [0.819, 9.003, 22.662], [6.526, 5.536, 17.042], [10.172, 0.252, 22.242], [2.904, 4.311, 16.787], [1.27, 5.58, 15.011], [2.257, 9.002, 21.135], [6.202, 1.866, 15.582], [8.878, 5.504, 22.617], [0.05, 7.349, 17.321], [8.924, 3.73, 18.53], [0.185, 3.201, 13.993], [2.527, 7.159, 16.762], [7.612, 7.201, 16.97], [7.756, 2.09, 19.167], [3.846, 7.119, 18.466], [3.926, 10.344, 14.892], [8.92, 7.246, 20.657], [3.627, 9.0, 22.608], [8.92, 0.247, 20.659], [0.818, 2.003, 22.663], [1.102, 8.853, 16.413], [5.181, 8.606, 18.419], [1.159, 5.57, 17.381], [6.393, 0.254, 20.849], [3.667, 3.749, 20.652], [1.139, 3.752, 20.847], [4.92, 7.252, 22.237], [2.446, 5.525, 19.007], [7.508, 9.003, 21.142], [2.255, 2.003, 21.134], [8.114, 8.981, 18.978], [6.066, 2.002, 22.663], [4.84, 1.835, 18.076], [10.198, 5.358, 18.782], [10.113, 2.087, 18.426], [4.92, 0.251, 22.235], [10.172, 3.751, 22.241], [1.183, 1.344, 17.473], [2.381, 2.161, 18.932], [1.142, 7.251, 20.849], [6.393, 7.254, 20.852], [3.827, 3.6, 18.458], [4.92, 3.752, 22.236], [6.067, 5.502, 22.664], [7.718, 9.905, 15.078], [3.402, 5.896, 15.048], [7.472, 3.742, 17.163], [7.507, 2.003, 21.142], [3.625, 2.0, 22.605], [3.627, 5.503, 22.606], [0.82, 5.501, 22.661], [10.172, 7.251, 22.241], [2.576, 10.403, 17.048], [8.938, 7.133, 18.54], [3.669, 7.248, 20.65], [3.506, 2.29, 12.454], [0.037, 10.152, 17.7], [8.917, 3.75, 20.659], [7.508, 5.503, 21.144], [6.067, 9.004, 22.663], [4.05, 10.291, 18.445], [7.678, 5.538, 18.966], [5.835, 1.226, 16.933], [2.306, 9.238, 14.752], [3.356, 2.684, 13.966], [9.106, 9.801, 14.555], [3.065, 1.366, 11.316], [3.293, 1.643, 14.968], [7.48, 0.873, 15.57], [0.636, 1.384, 15.639], [6.775, 4.532, 15.05], [7.206, 3.051, 15.735], [7.318, 0.475, 17.266], [5.071, 10.205, 16.532], [10.303, 8.914, 14.935], [0.94, 9.786, 13.439], [6.794, 9.07, 16.769], [10.308, 4.218, 16.502]]}, "structure_after_r2SCAN": {"cell_angstrom": [10.5, 10.5, 28.0], "elements": "O O O Si O O Si O O Si Si Si O O Si Si O Si O Si O Si Si Si O O Si O Si O O O Si Si O O Si O O Si O O Si O O O O O O O O O O Si O Si Si O O Si O O O O O O O O Si O O O O Hf Hf O O O O O O O O Hf Hf O O Hf O O O Hf O O O O Hf Hf O O O O Hf O Hf O O O Hf O Hf Hf O O O O O Hf Hf Hf O O O Hf Hf O O Hf O Hf O O O Hf O Hf O O O O Hf O Hf O Be O Be Be Be O Be O O Be O O O Mg Mg O", "tags": "0110111100111100010000100000110111010111101111010000110011100111100010102121122122212112121111111122221112222122121112211221221112222211211222111111111111111111", "positions_angstrom": [[9.99, 1.163, 5.533], [6.761, 1.362, 11.004], [4.22, 6.743, 13.448], [6.334, 0.602, 7.323], [10.123, 8.109, 9.466], [7.336, 5.605, 12.76], [7.901, 4.419, 13.666], [0.537, 8.952, 11.503], [8.33, 4.993, 8.026], [7.31, 4.896, 9.29], [10.496, 1.743, 9.419], [3.592, 7.741, 9.435], [8.4, 9.678, 10.745], [8.73, 1.657, 15.06], [10.016, 8.405, 7.914], [2.273, 7.023, 7.143], [2.165, 5.665, 6.245], [7.438, 6.759, 11.666], [5.89, 4.426, 8.609], [10.462, 2.546, 6.322], [2.137, 4.033, 8.314], [7.879, 7.685, 6.1], [4.057, 3.638, 12.01], [8.198, 4.75, 6.409], [9.816, 9.944, 7.413], [5.176, 10.099, 6.771], [4.969, 8.501, 6.993], [7.59, 0.715, 6.305], [6.994, 2.922, 11.406], [7.208, 6.254, 10.14], [8.616, 7.689, 7.537], [5.585, 3.735, 11.55], [10.711, 4.096, 14.712], [9.556, 8.568, 10.89], [2.608, 6.528, 8.668], [7.803, 3.736, 10.275], [9.007, 10.452, 6.088], [9.91, 0.107, 13.319], [3.15, 1.93, 9.841], [7.755, 0.486, 10.049], [2.387, 0.026, 11.7], [3.49, 7.952, 6.549], [4.739, 7.88, 12.398], [8.934, 7.393, 11.778], [8.969, 1.503, 9.806], [3.845, 3.979, 13.63], [8.546, 9.016, 5.336], [9.366, 4.847, 14.205], [6.987, 0.029, 8.688], [0.841, 7.789, 7.192], [8.214, 6.169, 5.566], [1.482, 3.083, 5.962], [3.976, 7.489, 10.978], [10.124, 1.383, 14.292], [6.249, 7.796, 6.255], [5.566, 3.624, 7.21], [2.303, 3.3, 9.766], [6.311, 7.813, 12.024], [0.717, 0.307, 9.616], [2.477, 4.132, 6.73], [10.492, 2.224, 7.905], [7.871, 3.062, 12.756], [4.601, 9.348, 13.04], [2.535, 8.993, 9.492], [3.002, 4.258, 10.948], [5.664, 2.043, 7.523], [4.088, 3.887, 6.582], [4.992, 8.235, 8.582], [1.592, 9.811, 10.508], [6.736, 4.058, 6.162], [0.774, 2.901, 10.249], [9.41, 3.754, 5.979], [3.968, -0.322, 20.415], [9.084, -0.123, 18.328], [2.556, 4.934, 20.9], [5.113, 5.992, 16.14], [2.91, 8.303, 18.779], [9.176, 1.436, 22.379], [9.178, 8.432, 22.38], [5.294, 4.724, 18.302], [1.44, -0.315, 20.614], [6.692, 3.186, 20.615], [1.119, 8.435, 22.426], [6.767, 5.014, 16.891], [10.472, -0.316, 22.007], [3.1, 3.762, 16.628], [1.485, 5.115, 14.836], [2.557, 8.434, 20.9], [6.373, 1.354, 15.39], [9.177, 4.936, 22.382], [0.274, 6.835, 17.09], [9.191, 3.176, 18.288], [0.306, 2.782, 13.742], [2.733, 6.68, 16.563], [7.844, 6.676, 16.755], [8.063, 1.53, 18.925], [4.122, 6.588, 18.23], [4.063, 10.048, 14.842], [9.22, 6.679, 20.422], [3.926, 8.432, 22.373], [9.22, -0.32, 20.423], [1.118, 1.435, 22.427], [1.29, 8.374, 16.192], [5.435, 8.092, 18.258], [1.406, 5.046, 17.193], [6.692, -0.313, 20.614], [3.967, 3.182, 20.416], [1.439, 3.184, 20.612], [5.22, 6.684, 22.001], [2.713, 5.014, 18.79], [7.808, 8.436, 20.907], [2.555, 1.436, 20.899], [8.431, 8.445, 18.741], [6.366, 1.435, 22.428], [5.133, 1.291, 17.902], [10.453, 4.821, 18.565], [10.406, 1.576, 18.113], [5.219, -0.316, 22.0], [10.472, 3.184, 22.006], [1.485, 0.952, 17.096], [2.648, 1.595, 18.691], [1.442, 6.684, 20.613], [6.693, 6.686, 20.616], [4.09, 3.047, 18.25], [5.22, 3.184, 22.0], [6.367, 4.934, 22.428], [7.868, 9.421, 14.766], [3.605, 5.608, 14.918], [7.708, 3.21, 16.947], [7.807, 1.436, 20.906], [3.925, 1.433, 22.37], [3.927, 4.936, 22.371], [1.12, 4.933, 22.426], [10.472, 6.684, 22.006], [2.841, 9.94, 16.801], [9.19, 6.596, 18.307], [3.969, 6.68, 20.415], [3.769, 2.057, 12.35], [0.359, 9.718, 17.435], [9.217, 3.183, 20.423], [7.807, 4.935, 20.908], [6.366, 8.437, 22.428], [4.293, 9.759, 18.259], [7.942, 4.991, 18.734], [6.117, 0.687, 16.769], [2.511, 8.821, 14.574], [3.601, 2.383, 13.887], [9.263, 9.351, 14.26], [3.196, 1.228, 11.205], [3.4, 1.36, 14.908], [7.67, 0.37, 15.312], [0.791, 0.84, 15.276], [6.921, 4.099, 14.907], [7.381, 2.546, 15.524], [7.62, -0.063, 17.009], [5.323, 9.689, 16.356], [10.48, 8.535, 14.735], [1.15, 9.553, 13.351], [7.048, 8.548, 16.466], [10.587, 3.648, 16.297]]}, "run_times": ["melt and quench of 2 cells with the learned potential PET-MAD, 64 runs (160 atoms): 1,995 to 9,053 s each on 4 vCPUs (AMD EPYC, Intel Xeon).", "r²SCAN relaxation, 128 runs (160 atoms): 138 to 1,126 s each on 16 vCPUs (AMD EPYC, Intel Xeon).", "HSE06 single point, 4 runs (160 atoms): 583 to 738 s each on 16 vCPUs (Intel Xeon)."]}